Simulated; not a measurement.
{"series": "Reduction of V(III) with n × fluoride, at a net charge of +3 − n, to V(II), with no proton", "what_changes": "the number of ligands, n", "about": "These values are gathered from the members' own records, and the series may have further members that aren't given here. A pair of members is compared in the methods that have both. The methods disagree on it if two put it in opposite orders, each by more than any stated margin, and it's otherwise too close to tell if one is within that margin. Signs are counted likewise. A percentage is null where the mean size is within the margin. Agreement between methods doesn't show that they're right.", "quantities": [{"quantity": "standard potential against the hydrogen electrode, in V, with 12 outer waters", "methods_and_checks": ["Single points in def2-TZVPD and SMD water, with any CCSD(T) in a local approximation (DLPNO) and near its basis limit, on B3LYP-D4's structures and vibrations of the lowest forms that a learned potential proposed, at 25 °C. Any CCSD(T) has ωB97M-V's outer waters. All methods share their arrangements, which scatter by about 6 kJ/mol a solute, so small differences between members may be chance. Against 76 potentials that were measured, or follow from measured constants, ωB97M-V's values with 12 outer waters were 0.20 V off on average (34% of their mean size), with a mean error of +0.12. The other methods' average misses were: PBE0-D3(BJ) 0.19, r²SCAN-D4 0.31, CCSD(T) 0.08 (on 12). Between like-charged cases that differ only in the ion or the ligand, the 104 changes were off by 35% of their measured mean size, and 96% of the 83 of 0.2 V or more had the right sign. Within one oxidation state, the 46 changes were off by 14% of their measured mean size, and 100% of the 35 of 0.2 V or more had the right sign. The check of ωB97M-V, whose marks were 0.3 V, 50% and 85%, was passed."], "members": [{"member": "n = 1", "note": "[VF(H₂O)₅]²⁺ + e⁻ ⇌ [VF(H₂O)₅]⁺.", "ωB97M-V": -0.27, "PBE0-D3(BJ)": -0.26, "r²SCAN-D4": -0.48}, {"member": "n = 2", "note": "[VF₂(H₂O)₄]⁺ + e⁻ ⇌ [VF₂(H₂O)₄].", "ωB97M-V": -0.56, "PBE0-D3(BJ)": -0.56, "r²SCAN-D4": -0.79}, {"member": "n = 3", "note": "[VF₃(H₂O)₃] + e⁻ ⇌ [VF₃(H₂O)₃]⁻.", "ωB97M-V": -0.67, "PBE0-D3(BJ)": -0.7, "r²SCAN-D4": -0.87}, {"member": "n = 4", "note": "[VF₄(H₂O)₂]⁻ + e⁻ ⇌ [VF₄(H₂O)₂]²⁻.", "ωB97M-V": -1.03, "PBE0-D3(BJ)": -1.0, "r²SCAN-D4": -1.16}], "agreement": {"margin": 0.05, "all methods": {"on_each_member's_sign": {"agree": 4, "disagree": 0}, "on_each_pair's_order": {"agree": 6, "disagree": 0}}, "PBE0-D3(BJ) against ωB97M-V": {"on_each_member's_sign": {"agree": 4, "disagree": 0}, "on_each_pair's_order": {"agree": 6, "disagree": 0}, "mean_difference": 0.0025, "mean_absolute_difference_as_percent_of_the_mean_size": 2.8, "mean_absolute_difference_in_changes_between_members_as_percent_of_their_mean_size": 7.9}, "r²SCAN-D4 against ωB97M-V": {"on_each_member's_sign": {"agree": 4, "disagree": 0}, "on_each_pair's_order": {"agree": 6, "disagree": 0}, "mean_difference": -0.192, "mean_absolute_difference_as_percent_of_the_mean_size": 30.4, "mean_absolute_difference_in_changes_between_members_as_percent_of_their_mean_size": 13.0}}}, {"quantity": "standard potential against the hydrogen electrode, in V, with no outer waters", "methods_and_checks": ["Single points in def2-TZVPD and SMD water, with any CCSD(T) in a local approximation (DLPNO) and near its basis limit, on B3LYP-D4's structures and vibrations of the lowest forms that a learned potential proposed, at 25 °C. Each species' form was chosen by ωB97M-V, allowing for outer waters, and so needn't be its lowest without them, or in another method. Against 76 potentials that were measured, or follow from measured constants, ωB97M-V's values with no outer waters were 0.47 V off on average (83% of their mean size), with a mean error of +0.43. The other methods' average misses were: PBE0-D3(BJ) 0.36, r²SCAN-D4 0.27, LC-ωPBE-D3(BJ) 0.44, CCSD(T) 0.29 (on 12). Between like-charged cases that differ only in the ion or the ligand, the 104 changes were off by 29% of their measured mean size, and 99% of the 83 of 0.2 V or more had the right sign. Within one oxidation state, the 46 changes were off by 18% of their measured mean size, and 100% of the 35 of 0.2 V or more had the right sign. The check of ωB97M-V, whose marks were 0.3 V, 50% and 85%, was missed."], "members": [{"member": "n = 1", "note": "[VF(H₂O)₅]²⁺ + e⁻ ⇌ [VF(H₂O)₅]⁺.", "ωB97M-V": 0.0, "PBE0-D3(BJ)": -0.19, "r²SCAN-D4": -0.41, "LC-ωPBE-D3(BJ)": -0.09}, {"member": "n = 2", "note": "[VF₂(H₂O)₄]⁺ + e⁻ ⇌ [VF₂(H₂O)₄].", "ωB97M-V": -0.68, "PBE0-D3(BJ)": -0.89, "r²SCAN-D4": -1.13, "LC-ωPBE-D3(BJ)": -0.78}, {"member": "n = 3", "note": "[VF₃(H₂O)₃] + e⁻ ⇌ [VF₃(H₂O)₃]⁻.", "ωB97M-V": -1.34, "PBE0-D3(BJ)": -1.55, "r²SCAN-D4": -1.78, "LC-ωPBE-D3(BJ)": -1.43}, {"member": "n = 4", "note": "[VF₄(H₂O)₂]⁻ + e⁻ ⇌ [VF₄(H₂O)₂]²⁻.", "ωB97M-V": -1.8, "PBE0-D3(BJ)": -2.0, "r²SCAN-D4": -2.19, "LC-ωPBE-D3(BJ)": -1.87}], "agreement": {"margin": 0.05, "all methods": {"on_each_member's_sign": {"agree": 3, "disagree": 0, "too_close_to_tell": 1}, "on_each_pair's_order": {"agree": 6, "disagree": 0}}, "PBE0-D3(BJ) against ωB97M-V": {"on_each_member's_sign": {"agree": 3, "disagree": 0, "too_close_to_tell": 1}, "on_each_pair's_order": {"agree": 6, "disagree": 0}, "mean_difference": -0.202, "mean_absolute_difference_as_percent_of_the_mean_size": 21.2, "mean_absolute_difference_in_changes_between_members_as_percent_of_their_mean_size": 1.2}, "r²SCAN-D4 against ωB97M-V": {"on_each_member's_sign": {"agree": 3, "disagree": 0, "too_close_to_tell": 1}, "on_each_pair's_order": {"agree": 6, "disagree": 0}, "mean_difference": -0.422, "mean_absolute_difference_as_percent_of_the_mean_size": 44.2, "mean_absolute_difference_in_changes_between_members_as_percent_of_their_mean_size": 3.5}, "LC-ωPBE-D3(BJ) against ωB97M-V": {"on_each_member's_sign": {"agree": 3, "disagree": 0, "too_close_to_tell": 1}, "on_each_pair's_order": {"agree": 6, "disagree": 0}, "mean_difference": -0.0875, "mean_absolute_difference_as_percent_of_the_mean_size": 9.2, "mean_absolute_difference_in_changes_between_members_as_percent_of_their_mean_size": 1.5}}}]}